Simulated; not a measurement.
{"fragment": "CH4", "formula": "CH4", "covered_by": "Ta*, 25 in the cell, or 17.9 a nm²", "face": "Al₃Ta(110)", "about": "Part of a network of reactions for the thermal atomic layer deposition of Al3Ta on itself. The slab was cut from the crystal at rev-vdW-DF2's lattice (a = 3.846, c = 8.550 Å), and is 8.1 Å thick, with its lowest 57% of atoms held and Al outermost. In rev-vdW-DF2 it had the lowest surface energy of 23 endings of 9 low-index faces that aren't polar, each in its smallest cell, at chemical potentials midway between those of the film's equilibria with its two neighbouring solids. In rev-vdW-DF2's tests of this slab with Cl, CO and an adatom, a finer k-mesh than the energies' moved an energy of adsorption by up to 0.01 eV (0.7%), a wider cell (where the site was the same) by 0.01 eV (0.6%), and more held layers by 0.04 eV (2.3%), where the percentages are of those energies' mean size.", "method": "Plane-wave PAW DFT in our DFT code. rev-vdW-DF2 made the structures and vibrations, from starts that learned potentials proposed, and r²SCAN+rVV10, optB88-vdW and RPBE are single points on those structures. optB88-vdW is close kin to rev-vdW-DF2, so their agreement shows little. RPBE has no dispersion, so it binds large fragments too weakly, to the slab and to each other. A star marks what is adsorbed. Energies are electronic, with no zero-point energy unless they say so. PET-MAD ran with D3 dispersion. The slab is Al66Ta18, with its lowest 48 atoms held, in a cell of 1.40 nm² by 27.5 Å, with a dipole correction. Its k-mesh is 2×2 shifted for structures and 3×3 for energies, which are extrapolated from a Gaussian smearing of 0.2 eV. Each energy had a search for lower electronic states. rev-vdW-DF2's also tested for a magnet, and the other methods have spin only where it found one. In a bond or a structure the slab's atoms are marked (s) and the layer's (l), and z is from the slab's highest atom under the layer alone. Atoms count as bonded within 1.22 times the sum of their covalent radii plus 0.1 Å, and hollows of different stacking aren't told apart. Wavenumbers are with the slab held still, so by the reduced mass the stretch of a bond to one of its atoms is too low, by up to about half where that atom is much the lighter. The layer is held still too, so the stretch of a heavy atom's bond to one of its light atoms can be several times too low. The layer serves as the surface. Its atoms stay near their places in the lowest arrangement found in which all touch the slab, and none of the slab's moves by over about 1.8 Å. Each energy is taken against that layer alone. Whatever the equation names is added to the whole layer. Whether such a layer would form, or last at a process's temperature, isn't tested here.", "the_layer_alone_in_rev-vdW-DF2": {"copies_by_their_bonds": {"Ta to 1 Al": 11, "Ta to 4 Al and 1 Ta": 6, "Ta to 5 Al": 6, "Ta to 2 Al": 2}, "contacts_of_bonding_length_between_copies": {"Ta–Ta": 77}, "it_rebuilds_the_face": "It moves atoms of the slab by up to about 1.1 Å."}, "known_errors": ["Against 9 binding energies of H, O and small molecules on Ru, Rh and Ir, derived from measurements, the mean absolute error was 0.33 eV (29% of the mean size) in rev-vdW-DF2, 0.49 (43%) in r²SCAN+rVV10, 0.33 (29%) in optB88-vdW and 0.29 (25%) in RPBE. In rev-vdW-DF2, all of them were too strong. RPBE's error is mostly that of NH₃ and two alkanes, which it binds too weakly or not at all. In rev-vdW-DF2, 7 differences between them of over 0.2 eV (0.61 on average) were 25% off, and 100% had the right sign. So rev-vdW-DF2 missed our pass mark (0.2 eV and 25%, with differences under 50% off and 85% right in sign). Trends between faces are barely tested. No measured case had a halogen, a precursor or a large ligand, or was on Mo or a compound.", "That check is of clean faces. Among spectators only two values were checked, water's binding among O on Ru and CO's barrier to burning among O on Rh (with 0.44 of a layer, against the measured 0.5), and the mean absolute error was 0.18 eV (20% of the mean size) in rev-vdW-DF2, 0.33 (37%) in r²SCAN+rVV10, 0.18 (21%) in optB88-vdW and 0.27 (30%) in RPBE. These are too few for a pass.", "A lower arrangement may exist. A fragment that is no step's reactant has seldom had such a start.", "Of 161 random states and tops on covered faces, a search twice as long from another seed found one lower by over 0.1 eV for 29 (18%), by 1.12 eV at most, and only a higher one for 25. It found one for 1 of the 2 that had none.", "In 14 random cases with no spin in the narrower cells, VASP's r²SCAN+rVV10 gave the saddles' heights over their two ends within 0.008 eV of this program's on average (1.0% of their mean size), and 0.04 eV at worst."], "search": "The learned potential PET-MAD relaxed 32 starts, and then 16 changes to the lowest. Another learned potential relaxed the lowest again, with more starts. DFT relaxed 5 of the proposed structures.", "reaction": "CH4(g) → CH4*", "its_energy_eV": {"covered": {"rev-vdW-DF2": -0.29, "r²SCAN+rVV10": -0.42, "optB88-vdW": -0.31, "RPBE": 0.03, "range": "0.45 eV, 171% of their mean size (0.13 eV without RPBE)", "signs": "too near zero to tell"}, "clean": {"rev-vdW-DF2": -0.13, "r²SCAN+rVV10": -0.14, "optB88-vdW": -0.17, "RPBE": 0.05}}, "rise_from_the_clean_face_eV": {"rev-vdW-DF2": -0.16, "r²SCAN+rVV10": -0.29, "optB88-vdW": -0.14, "RPBE": -0.01, "range": "0.28 eV, 187% of their mean size (0.15 eV without RPBE)", "signs": "too near zero to tell"}, "in_rev-vdW-DF2": {"bonded": "C to 1 Ta", "bonded_on_the_clean_face": "no bond to the slab", "bonds_to_the_slab_Å": {"C1–Ta(l)": [2.77]}, "own_bonds_Å": {"C1–H2": 1.11, "C1–H3": 1.11, "C1–H4": 1.09, "C1–H5": 1.09}, "bader_charge_e": -0.05, "bader_charges_e": {"C1": -0.08, "H2": -0.03, "H3": -0.03, "H4": 0.04, "H5": 0.04}, "work_function_eV": {"the_layer_alone": 4.11, "with_it": 3.84}, "wavenumbers_cm-1": "59 67 83 149 164 367 1179 1303 1333 1445 1515 2793 2874 3016 3078", "structure_Å": "C1 0.00 0.00 4.69; H2 -0.51 -0.78 4.09; H3 0.52 0.78 4.09; H4 0.75 -0.50 5.31; H5 -0.76 0.50 5.30; Ta(l) 0.01 0.00 1.91"}, "notes": ["CH4* is bound differently on the clean face (no bond to the slab), so the two faces' values are of unlike states."], "run_times": ["a search for a fragment's layers with the learned potential PET-MAD (114 atoms): 4,065 s on 16 vCPUs (AMD EPYC).", "anneals by molecular dynamics, and relaxations with a learned potential, and not DFT (109 atoms): 120 s on one shared H100.", "relaxations with a learned potential, and not DFT, 2 runs (109 to 114 atoms): 1 to 15 s each on one shared H100.", "rev-vdW-DF2 relaxation of a slab in our DFT code, 6 runs (109 to 114 atoms): 439 to 2,048 s each on 16 vCPUs (AMD EPYC, Intel Xeon).", "rev-vdW-DF2 single point on a slab in our DFT code, with a search for lower electronic states, 5 runs (109 to 114 atoms): 120 to 929 s each on 16 vCPUs (AMD EPYC, Intel Xeon).", "a search for a fragment's poses with the learned potential PET-MAD (114 atoms): 166 s on 16 vCPUs (Intel Xeon).", "r²SCAN+rVV10 single point on a slab in our DFT code, with a search for lower electronic states, 2 runs (109 to 114 atoms): 425 to 532 s each on 16 vCPUs (AMD EPYC, Intel Xeon).", "optB88-vdW single point on a slab in our DFT code, with a search for lower electronic states, 2 runs (109 to 114 atoms): 117 to 207 s each on 16 vCPUs (AMD EPYC, Intel Xeon).", "RPBE single point on a slab in our DFT code, with a search for lower electronic states, 2 runs (109 to 114 atoms): 157 to 186 s each on 16 vCPUs (Intel Xeon).", "rev-vdW-DF2 force constants of an adsorbate by finite differences in our DFT code (114 atoms): 1,132 s on 16 vCPUs (Intel Xeon)."]}